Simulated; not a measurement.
{"formula": "Sr2YTaO6", "space_group": "P2_1/c", "property": "point defect", "of": {"defect": "Ni on Ta's site"}, "method": {"name": "HSE06 supercell at one k-point, with the atoms held where r²SCAN left them after a search in PBEsol, and corrected for its size", "program": "VASP 6.6.1, with our DFT code for the band gap and the permittivities, and pydefect 0.10.1 for the correction", "known_error": "Twelve levels of V to Ni in five semiconductors, none an oxide or halide, lay 0.2 eV too near the valence band on average and up to 0.75; it binds localised holes less deeply than our study in r²SCAN, by up to 2 eV in the widest gaps."}, "notes": ["Charges from +3 to −4 were calculated, in a supercell of 80 atoms whose images lie 11.6 Å apart. There, at one mean-value k-point, away from Γ, VASP relaxed 37 defect structures with PBEsol, and then, with r²SCAN, the best at each charge that the defect held. A relaxation stops, often at its first step in the second functional, once it is predicted to gain under 4 meV more in the first or 8 meV in the second, and that gain is counted. One that runs out of steps may have up to 50 meV left. The size correction (after Kumagai and Oba) uses a static permittivity of 24 to 29 by axis.", "Only the nearest neighbours are listed, so longer bonds may be left out.", "In such a compound of Ta, HSE06's gap may be too wide as well as too narrow, and the levels' depths err with it.", "The remaining notes are on the crystal's structure and ground state.", "In a wide-gap oxide of Ti, V, Nb, Ta, Mo or W, the gap in r²SCAN is typically 0 to 15% below the measured edge of absorption, by our tests."], "caution": "Some of these results are doubtful; see the notes after them.", "values": {"host_band_gap_eV": 5.47, "stable_charges": [2, -1, -2, -3], "further_charges_may_be_stable": true, "transition_levels": [{"charges": "+2/-1", "above_valence_band_eV": 0.91, "below_conduction_band_eV": 4.57}, {"charges": "-1/-2", "above_valence_band_eV": 2.34, "below_conduction_band_eV": 3.13}, {"charges": "-2/-3", "above_valence_band_eV": 2.62, "below_conduction_band_eV": 2.86}]}, "structure": {"cell": {"a": 5.808, "b": 5.883, "c": 10.069, "beta": 125.03}, "sites": [["Sr", "4e", 0.258, 0.0362, 0.7497], ["Y", "2a", 0, 0, 0], ["Ta", "2d", 0.5, 0, 0.5], ["O", "4e", 0.1848, 0.0237, 0.2655], ["O", "4e", 0.2678, 0.6973, 0.041], ["O", "4e", 0.3502, 0.226, 0.0447]], "relaxed_in": "r²SCAN", "starting_structure": "a measured one from the Crystallography Open Database"}, "ground_state": {"method": "r²SCAN", "program": "our DFT code", "energy_above_hull_meV_per_atom": 0, "magnetic_order": "none"}, "notes_on_the_results": {"notes": ["VASP then ran HSE06 on seven of the defect's structures and on the perfect cell, with the atoms held. Those are the states that were stable in r²SCAN or might become so, with any other spin that lay lowest in PBEsol but that neither of the two could hold, and the hybrid hasn't tested any other charge. The valence-band top is the perfect cell's highest level, moved by r²SCAN's step from its k-point to the true top, and the gap of 5.5 eV is HSE06's by our DFT code. These values leave out spin–orbit coupling, which narrows the ground state's gap by 0.05 eV.", "As the Fermi level rises through the gap, the defect's charge goes from +2 to −1, then −2, then −3. (+2/−1) lies 0.91 eV above the valence-band top and 4.57 eV below the conduction-band bottom. It takes more than one electron at once (negative U), and there the charge +1 lies 0.61 eV higher and 0 lies 0.03 eV higher. (−1/−2) lies 2.34 eV above the valence-band top and 3.13 eV below the conduction-band bottom. (−2/−3) lies 2.62 eV above the valence-band top and 2.86 eV below the conduction-band bottom.", "Counting from the valence-band top, the study from r²SCAN's energies, in the same gap, has (+2/+1) at 0.82 eV; (+1/0) unsettled at 0.84 eV; (0/−1) at 1.17 eV; (−1/−2) at 2.96 eV; (−2/−3) at 3.19 eV. That study's energy at a charge of 0 isn't plain r²SCAN's, whose self-interaction tends to spread a carrier. The trapped hole's energy is taken from its orbital, as calculated in the same structure without that carrier.", "At a charge of −3, with two unpaired electrons and 84% of the atoms' spin on one Ni, it has 6 O at 2.08 to 2.11 Å, where Ta had 6 O at 2.00 Å. At a charge of −2, with one unpaired electron and 75% of the atoms' spin on one Ni, it has 6 O at 1.95 to 2.12 Å, where Ta had 6 O at 2.00 Å. At a charge of −1, it has 6 O at 1.93 Å, where Ta had 6 O at 2.00 Å. At a charge of +2, with one unpaired electron and 56% of the atoms' spin on one O, it has 6 O at 1.82 to 1.93 Å, where Ta had 6 O at 2.00 Å, and 2 O atoms have moved 0.6 to 0.8 Å off their sites, and two O have formed a bond of 1.46 Å.", "At a charge of +2, HSE06 leaves a force of 1.6 eV/Å, net of any in the perfect cell, on an atom, so that state might gain up to some tenths of an eV by relaxing. With self-interaction taken out, the study in r²SCAN traps a hole 1.17 eV from the valence-band top, at a charge of 0. Methods can differ by half an eV or more on such a carrier, even on one structure.", "At a charge of +2 at least one starting structure didn't settle, or rearranged the whole cell, and is left out. Where Ni has a partly filled d or f shell, its levels are less sure, since its structures and spins come from semilocal functionals, and a hybrid too can misplace such a shell."]}, "run_times": {"this_property": ["Our DFT code, r²SCAN single point (20 atoms, 36 k-points): 21 s on 4 vCPUs (Intel Xeon).", "Our DFT code, HSE06 single point with band energies (20 atoms, 24 k-points, bands at 4 k-points): 85 s on 16 vCPUs (AMD EPYC).", "Our DFT code, r²SCAN single point with band energies (20 atoms, 64 k-points, bands at 4 k-points): 37 s on 4 vCPUs (Intel Xeon).", "Our DFT code, r²SCAN DFPT Γ-point phonons, permittivity and Born charges with their ground state (20 atoms, 36 k-points, further k-points of its own for the field's response): 33 s on 16 vCPUs (AMD EPYC).", "pydefect, finite-size charge corrections, 54 runs: 2 to 3 s each on 4 vCPUs (AMD EPYC), summing to 2.0 min.", "Its runs, timed or not, include those on the perfect crystal, and the semilocal search for the defect's structures."]}}